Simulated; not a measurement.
{"material": "amorphous Ge₀.₆Ga₀.₄O₁.₈ on 4H-SiC", "family": "amorphous insulators on GaN and silicon carbide", "design": {"channel": "4H-SiC", "host": "Ge", "guest": "Ga", "share": 0.4, "nitrogen": 0}, "what": "one periodic stack of amorphous Ge₀.₆Ga₀.₄O₁.₈ and 4H-SiC(0001), with two interfaces", "formula": "Ga16C120Ge24H24O84Si120", "method": "Quenched from the melt with the learned potential PET-MAD, and partly relaxed in r²SCAN with the channel's inner planes held. The barriers use this stack's line-up, HSE06 edges for the channel, and dielectric-dependent PBE0 edges for the vibrating glass. The channel is two mirrored halves, whose backs are capped with hydrogen and face each other across a gap.", "check_against_measurements": {"summary": "Barriers for holes were compared with 18 photoemission values from three groups, mostly of simple oxides on GaN. A change of insulator within one group's values was 0.63 eV off, against 1.03 eV for predicting no change, but among the metal oxides alone it was hardly better than predicting no change. Barriers for electrons failed the same check (1.6 eV off, no better than no change), and oxynitrides, the interface's own dipole and the other properties are unchecked.", "properties": {"barrier for holes": {"bar": "missed, with an error in a change of 0.63 eV, where 0.5 was allowed and predicting no change gives 1.03", "least_change_taken_as_resolved": "0.65 eV"}}, "failed": {"barrier for electrons": "an error in a change of 1.63 eV, against a bar of 0.50 and 1.60 for predicting no change"}}, "known_limit": "Against 12 measured cases on GaN and SiC, ten of this method's conduction edges were within about 0.8 eV, as often high as low. MgO's was about 3 eV too low, and that of an oxide of Al and Ti 1.5 eV too high. So a change in the barrier for electrons between insulators was no better than predicting none.", "caveats": ["By our own rule, a cell is partly crystallised if its cations' strongest Bragg peak is over half a perfect crystal's. Glassy ones have 0.15 to 0.4 of it, and some lie between.", "The hybrid's gaps of these glasses can miss those of real films by about 2 eV either way. Silica's is 9.9 eV against a measured 8.9 (Afanas'ev and Stesmans, 2000), and MgO's barriers on GaN are 2.3 eV for holes and 0.1 for electrons, against a measured 1.2 and 2.8 (Supardan and colleagues, 2019)."], "quench_ps": 14.1, "partly_crystallised": false, "strongest_bragg_peak_of_the_cations": 0.195, "barriers_ev": {"electrons": 0.614, "holes": 2.139}, "r2scan_gap_at_one_k_point_ev": 1.602, "largest_force_left_ev_angstrom": 0.157, "structure_from_learned_potential": {"lattice_angstrom": [[9.228, 5.328, 0.0], [-9.228, 5.328, 0.0], [0.0, 0.0, 47.085]], "sites_fractional": [["Si", 0.9975, 0.5, 0.5823], ["Si", 0.1678, 0.8342, 0.5826], ["Si", 0.0042, 0.0034, 0.5799], ["Si", 0.1639, 0.3329, 0.5809], ["Si", 0.329, 0.6641, 0.5836], ["Si", 0.3322, 0.1691, 0.5809], ["Si", 0.499, 0.5004, 0.5829], ["Si", 0.6658, 0.8335, 0.582], ["Si", 0.4955, 0.9994, 0.5836], ["Si", 0.6687, 0.3334, 0.5838], ["Si", 0.8338, 0.6741, 0.5834], ["Si", 0.8307, 0.1629, 0.5825], ["C", 0.1654, 0.6667, 0.5687], ["C", 0.3324, 0.001, 0.5684], ["C", 0.1676, 0.1695, 0.5665], ["C", 0.3326, 0.5003, 0.5688], ["C", 0.4975, 0.8331, 0.5697], ["C", 0.5018, 0.3349, 0.5692], ["C", 0.6652, 0.6668, 0.5686], ["C", 0.8335, 0.9986, 0.568], ["C", 0.6637, 0.1641, 0.5691], ["C", 0.8321, 0.5043, 0.5694], ["C", 0.002, 0.8344, 0.5684], ["C", 0.9969, 0.3325, 0.5683], ["Si", 0.1665, 0.6666, 0.529], ["Si", 0.3334, 0.0001, 0.5288], ["Si", 0.1669, 0.1672, 0.5277], ["Si", 0.3334, 0.5004, 0.529], ["Si", 0.4993, 0.8333, 0.5294], ["Si", 0.5008, 0.3338, 0.5291], ["Si", 0.6664, 0.6663, 0.5289], ["Si", 0.8331, 0.9998, 0.5285], ["Si", 0.6657, 0.166, 0.5293], ["Si", 0.8329, 0.501, 0.5294], ["Si", 0.0003, 0.8328, 0.5287], ["Si", 0.9991, 0.3331, 0.5288], ["C", 0.1667, 0.5, 0.5153], ["C", 0.3333, 0.8333, 0.5153], ["C", 0.1667, 1.0, 0.5153], ["C", 0.3333, 0.3333, 0.5153], ["C", 0.5, 0.6667, 0.5153], ["C", 0.5, 0.1667, 0.5153], ["C", 0.6667, 0.5, 0.5153], ["C", 0.8333, 0.8333, 0.5153], ["C", 0.6667, 1.0, 0.5153], ["C", 0.8333, 0.3333, 0.5153], ["C", 0.0, 0.6667, 0.5153], ["C", 0.0, 0.1667, 0.5153], ["Si", 0.1667, 0.5, 0.4751], ["Si", 0.3333, 0.8333, 0.4751], ["Si", 0.1667, 1.0, 0.4751], ["Si", 0.3333, 0.3333, 0.4751], ["Si", 0.5, 0.6667, 0.4751], ["Si", 0.5, 0.1667, 0.4751], ["Si", 0.6667, 0.5, 0.4751], ["Si", 0.8333, 0.8333, 0.4751], ["Si", 0.6667, 1.0, 0.4751], ["Si", 0.8333, 0.3333, 0.4751], ["Si", 0.0, 0.6667, 0.4751], ["Si", 0.0, 0.1667, 0.4751], ["C", 0.1667, 0.6667, 0.4617], ["C", 0.3333, 0.0, 0.4617], ["C", 0.1667, 0.1667, 0.4617], ["C", 0.3333, 0.5, 0.4617], ["C", 0.5, 0.8333, 0.4617], ["C", 0.5, 0.3333, 0.4617], ["C", 0.6667, 0.6667, 0.4617], ["C", 0.8333, 0.0, 0.4617], ["C", 0.6667, 0.1667, 0.4617], ["C", 0.8333, 0.5, 0.4617], ["C", 0.0, 0.8333, 0.4617], ["C", 0.0, 0.3333, 0.4617], ["Si", 0.1667, 0.6667, 0.4216], ["Si", 0.3333, 0.0, 0.4216], ["Si", 0.1667, 0.1667, 0.4216], ["Si", 0.3333, 0.5, 0.4216], ["Si", 0.5, 0.8333, 0.4216], ["Si", 0.5, 0.3333, 0.4216], ["Si", 0.6667, 0.6667, 0.4216], ["Si", 0.8333, 0.0, 0.4216], ["Si", 0.6667, 0.1667, 0.4216], ["Si", 0.8333, 0.5, 0.4216], ["Si", 0.0, 0.8333, 0.4216], ["Si", 0.0, 0.3333, 0.4216], ["C", 1.0, 0.5, 0.4083], ["C", 0.1667, 0.8333, 0.4083], ["C", 0.0, 0.0, 0.4083], ["C", 0.1667, 0.3333, 0.4083], ["C", 0.3333, 0.6667, 0.4083], ["C", 0.3333, 0.1667, 0.4083], ["C", 0.5, 0.5, 0.4083], ["C", 0.6667, 0.8333, 0.4083], ["C", 0.5, 1.0, 0.4083], ["C", 0.6667, 0.3333, 0.4083], ["C", 0.8333, 0.6667, 0.4083], ["C", 0.8333, 0.1667, 0.4083], ["Si", 1.0, 0.5, 0.3681], ["Si", 0.1667, 0.8333, 0.3681], ["Si", 0.0, 0.0, 0.3681], ["Si", 0.1667, 0.3333, 0.3681], ["Si", 0.3333, 0.6667, 0.3681], ["Si", 0.3333, 0.1667, 0.3681], ["Si", 0.5, 0.5, 0.3681], ["Si", 0.6667, 0.8333, 0.3681], ["Si", 0.5, 1.0, 0.3681], ["Si", 0.6667, 0.3333, 0.3681], ["Si", 0.8333, 0.6667, 0.3681], ["Si", 0.8333, 0.1667, 0.3681], ["C", 0.1667, 0.6667, 0.3547], ["C", 0.3333, 0.0, 0.3547], ["C", 0.1667, 0.1667, 0.3547], ["C", 0.3333, 0.5, 0.3547], ["C", 0.5, 0.8333, 0.3547], ["C", 0.5, 0.3333, 0.3547], ["C", 0.6667, 0.6667, 0.3547], ["C", 0.8333, 0.0, 0.3547], ["C", 0.6667, 0.1667, 0.3547], ["C", 0.8333, 0.5, 0.3547], ["C", 0.0, 0.8333, 0.3547], ["C", 0.0, 0.3333, 0.3547], ["H", 0.1667, 0.6667, 0.332], ["H", 0.3333, 0.0, 0.332], ["H", 0.1667, 0.1667, 0.332], ["H", 0.3333, 0.5, 0.332], ["H", 0.5, 0.8333, 0.332], ["H", 0.5, 0.3333, 0.332], ["H", 0.6667, 0.6667, 0.332], ["H", 0.8333, 0.0, 0.332], ["H", 0.6667, 0.1667, 0.332], ["H", 0.8333, 0.5, 0.332], ["H", 0.0, 0.8333, 0.332], ["H", 0.0, 0.3333, 0.332], ["Si", 0.0064, 0.5058, 0.0002], ["Si", 0.1686, 0.839, 0.0019], ["Si", 0.0007, 0.0043, 0.0007], ["Si", 0.1762, 0.3368, 0.999], ["Si", 0.3314, 0.6697, 0.9987], ["Si", 0.3366, 0.1703, 0.0002], ["Si", 0.5054, 0.5055, 0.9995], ["Si", 0.6664, 0.8377, 0.9993], ["Si", 0.5014, 0.0057, 0.9998], ["Si", 0.6727, 0.3379, 0.0004], ["Si", 0.8367, 0.6717, 0.0004], ["Si", 0.8334, 0.1733, 0.9994], ["C", 0.1692, 0.6707, 0.014], ["C", 0.3359, 0.0049, 0.0139], ["C", 0.1692, 0.1694, 0.0135], ["C", 0.3378, 0.5054, 0.0126], ["C", 0.499, 0.8354, 0.0124], ["C", 0.5044, 0.3378, 0.013], ["C", 0.6702, 0.6719, 0.013], ["C", 0.8332, 0.0052, 0.0126], ["C", 0.669, 0.1709, 0.0139], ["C", 0.8385, 0.5053, 0.0133], ["C", 0.0001, 0.8373, 0.0141], ["C", 0.0057, 0.3367, 0.0121], ["Si", 0.1673, 0.667, 0.0537], ["Si", 0.3341, 0.0011, 0.0537], ["Si", 0.1671, 0.1672, 0.0535], ["Si", 0.334, 0.5011, 0.053], ["Si", 0.4994, 0.8333, 0.0529], ["Si", 0.5008, 0.334, 0.0533], ["Si", 0.6671, 0.6675, 0.0533], ["Si", 0.833, 0.001, 0.0532], ["Si", 0.667, 0.1673, 0.0536], ["Si", 0.8343, 0.501, 0.0535], ["Si", 0.9996, 0.8338, 0.0538], ["Si", 0.0012, 0.3337, 0.0529], ["C", 0.1667, 0.5, 0.0667], ["C", 0.3333, 0.8333, 0.0667], ["C", 0.1667, 1.0, 0.0667], ["C", 0.3333, 0.3333, 0.0667], ["C", 0.5, 0.6667, 0.0667], ["C", 0.5, 0.1667, 0.0667], ["C", 0.6667, 0.5, 0.0667], ["C", 0.8333, 0.8333, 0.0667], ["C", 0.6667, 1.0, 0.0667], ["C", 0.8333, 0.3333, 0.0667], ["C", 0.0, 0.6667, 0.0667], ["C", 0.0, 0.1667, 0.0667], ["Si", 0.1667, 0.5, 0.1069], ["Si", 0.3333, 0.8333, 0.1069], ["Si", 0.1667, 1.0, 0.1069], ["Si", 0.3333, 0.3333, 0.1069], ["Si", 0.5, 0.6667, 0.1069], ["Si", 0.5, 0.1667, 0.1069], ["Si", 0.6667, 0.5, 0.1069], ["Si", 0.8333, 0.8333, 0.1069], ["Si", 0.6667, 1.0, 0.1069], ["Si", 0.8333, 0.3333, 0.1069], ["Si", 0.0, 0.6667, 0.1069], ["Si", 0.0, 0.1667, 0.1069], ["C", 0.1667, 0.6667, 0.1203], ["C", 0.3333, 0.0, 0.1203], ["C", 0.1667, 0.1667, 0.1203], ["C", 0.3333, 0.5, 0.1203], ["C", 0.5, 0.8333, 0.1203], ["C", 0.5, 0.3333, 0.1203], ["C", 0.6667, 0.6667, 0.1203], ["C", 0.8333, 0.0, 0.1203], ["C", 0.6667, 0.1667, 0.1203], ["C", 0.8333, 0.5, 0.1203], ["C", 0.0, 0.8333, 0.1203], ["C", 0.0, 0.3333, 0.1203], ["Si", 0.1667, 0.6667, 0.1604], ["Si", 0.3333, 0.0, 0.1604], ["Si", 0.1667, 0.1667, 0.1604], ["Si", 0.3333, 0.5, 0.1604], ["Si", 0.5, 0.8333, 0.1604], ["Si", 0.5, 0.3333, 0.1604], ["Si", 0.6667, 0.6667, 0.1604], ["Si", 0.8333, 0.0, 0.1604], ["Si", 0.6667, 0.1667, 0.1604], ["Si", 0.8333, 0.5, 0.1604], ["Si", 0.0, 0.8333, 0.1604], ["Si", 0.0, 0.3333, 0.1604], ["C", 1.0, 0.5, 0.1737], ["C", 0.1667, 0.8333, 0.1737], ["C", 0.0, 0.0, 0.1737], ["C", 0.1667, 0.3333, 0.1737], ["C", 0.3333, 0.6667, 0.1737], ["C", 0.3333, 0.1667, 0.1737], ["C", 0.5, 0.5, 0.1737], ["C", 0.6667, 0.8333, 0.1737], ["C", 0.5, 1.0, 0.1737], ["C", 0.6667, 0.3333, 0.1737], ["C", 0.8333, 0.6667, 0.1737], ["C", 0.8333, 0.1667, 0.1737], ["Si", 1.0, 0.5, 0.2139], ["Si", 0.1667, 0.8333, 0.2139], ["Si", 0.0, 0.0, 0.2139], ["Si", 0.1667, 0.3333, 0.2139], ["Si", 0.3333, 0.6667, 0.2139], ["Si", 0.3333, 0.1667, 0.2139], ["Si", 0.5, 0.5, 0.2139], ["Si", 0.6667, 0.8333, 0.2139], ["Si", 0.5, 1.0, 0.2139], ["Si", 0.6667, 0.3333, 0.2139], ["Si", 0.8333, 0.6667, 0.2139], ["Si", 0.8333, 0.1667, 0.2139], ["C", 0.1667, 0.6667, 0.2273], ["C", 0.3333, 0.0, 0.2273], ["C", 0.1667, 0.1667, 0.2273], ["C", 0.3333, 0.5, 0.2273], ["C", 0.5, 0.8333, 0.2273], ["C", 0.5, 0.3333, 0.2273], ["C", 0.6667, 0.6667, 0.2273], ["C", 0.8333, 0.0, 0.2273], ["C", 0.6667, 0.1667, 0.2273], ["C", 0.8333, 0.5, 0.2273], ["C", 0.0, 0.8333, 0.2273], ["C", 0.0, 0.3333, 0.2273], ["H", 0.1667, 0.6667, 0.25], ["H", 0.3333, 0.0, 0.25], ["H", 0.1667, 0.1667, 0.25], ["H", 0.3333, 0.5, 0.25], ["H", 0.5, 0.8333, 0.25], ["H", 0.5, 0.3333, 0.25], ["H", 0.6667, 0.6667, 0.25], ["H", 0.8333, 0.0, 0.25], ["H", 0.6667, 0.1667, 0.25], ["H", 0.8333, 0.5, 0.25], ["H", 0.0, 0.8333, 0.25], ["H", 0.0, 0.3333, 0.25], ["O", 0.8695, 0.3628, 0.7591], ["O", 0.6173, 0.8474, 0.7524], ["O", 0.302, 0.78, 0.6665], ["Ga", 0.4502, 0.1759, 0.7971], ["O", 0.0271, 0.5042, 0.8634], ["Ge", 0.2939, 0.8071, 0.7048], ["O", 0.4145, 0.7209, 0.8345], ["O", 0.6802, 0.3307, 0.6174], ["O", 0.0336, 0.2458, 0.7232], ["O", 0.009, 0.1359, 0.8195], ["Ga", 0.8444, 0.3778, 0.6402], ["O", 0.3473, 0.8848, 0.8699], ["O", 0.9987, 0.9987, 0.9662], ["O", 0.5845, 0.3211, 0.8668], ["O", 0.294, 0.0252, 0.6645], ["Ga", 0.7998, 0.0837, 0.6536], ["O", 0.4365, 0.9696, 0.7165], ["O", 0.1618, 0.3193, 0.6153], ["O", 0.314, 0.6652, 0.9635], ["O", 0.823, 0.0285, 0.9202], ["O", 0.3205, 0.6785, 0.7227], ["O", 0.8613, 0.5881, 0.8219], ["O", 0.8413, 0.7068, 0.6174], ["Ga", 0.8529, 0.7852, 0.8828], ["O", 0.8274, 0.1836, 0.9644], ["O", 0.6758, 0.7297, 0.9142], ["O", 0.8881, 0.3659, 0.9152], ["Ge", 0.5777, 0.339, 0.9035], ["Ge", 0.2141, 0.5646, 0.6509], ["Ge", 0.0255, 0.3929, 0.8899], ["Ge", 0.8829, 0.2171, 0.7428], ["Ge", 0.7839, 0.8045, 0.6401], ["O", 0.3186, 0.1721, 0.6152], ["Ge", 0.1586, 0.1948, 0.7377], ["O", 0.3614, 0.62, 0.778], ["Ga", 0.9025, 0.1192, 0.8512], ["O", 0.8187, 0.8123, 0.7941], ["O", 0.5118, 0.8832, 0.9163], ["Ge", 0.6638, 0.3902, 0.6835], ["Ge", 0.7672, 0.276, 0.9418], ["O", 0.0269, 0.2422, 0.8784], ["O", 0.1977, 0.2881, 0.77], ["O", 0.0772, 0.0088, 0.7438], ["O", 0.5353, 0.2124, 0.7621], ["O", 0.1769, 0.7586, 0.8203], ["Ge", 0.1809, 0.2404, 0.8062], ["Ge", 0.3226, 0.919, 0.6414], ["Ga", 0.0254, 0.6486, 0.8442], ["Ga", 0.6918, 0.6069, 0.734], ["O", 0.8515, 0.7623, 0.7219], ["Ge", 0.9814, 0.0336, 0.9306], ["O", 0.6195, 0.3184, 0.8157], ["O", 0.0229, 0.0152, 0.6142], ["O", 0.4752, 0.9911, 0.6183], ["Ga", 0.3376, 0.1936, 0.6831], ["O", 0.711, 0.6477, 0.8594], ["O", 0.7625, 0.168, 0.8558], ["Ga", 0.7097, 0.7856, 0.8322], ["O", 0.0368, 0.7458, 0.7652], ["O", 0.5557, 0.2021, 0.6843], ["O", 0.9657, 0.8679, 0.9172], ["Ga", 0.8847, 0.6813, 0.7881], ["O", 0.3574, 0.5436, 0.6667], ["O", 0.8398, 0.6765, 0.9645], ["Ga", 0.6642, 0.5934, 0.9403], ["O", 0.5649, 0.5864, 0.816], ["O", 0.5106, 0.0206, 0.9662], ["O", 0.7257, 0.5289, 0.7683], ["Ga", 0.0168, 0.7706, 0.9437], ["Ge", 0.6547, 0.8708, 0.9285], ["Ge", 0.1646, 0.1687, 0.6314], ["O", 0.3215, 0.6586, 0.6176], ["O", 0.2862, 0.1578, 0.8103], ["Ge", 0.3947, 0.5798, 0.8121], ["O", 0.6699, 0.8341, 0.6163], ["Ge", 0.4526, 0.6825, 0.7458], ["O", 0.2876, 0.9975, 0.9168], ["O", 0.8505, 0.261, 0.6673], ["O", 0.8149, 0.4984, 0.6649], ["Ge", 0.5005, 0.5343, 0.6536], ["O", 0.0242, 0.7815, 0.8706], ["O", 0.6022, 0.1958, 0.9194], ["O", 0.3388, 0.1759, 0.9655], ["O", 0.6685, 0.6737, 0.6643], ["O", 0.8656, 0.093, 0.7687], ["O", 0.8767, 0.9641, 0.6587], ["O", 0.0127, 0.5099, 0.9652], ["O", 0.9937, 0.495, 0.6161], ["Ge", 0.7429, 0.9212, 0.7806], ["O", 0.1759, 0.8374, 0.6171], ["Ge", 0.7035, 0.3597, 0.755], ["O", 0.6701, 0.9169, 0.8137], ["Ga", 0.6213, 0.1869, 0.8428], ["O", 0.6901, 0.4354, 0.7202], ["O", 0.1056, 0.6944, 0.9204], ["Ge", 0.2904, 0.2714, 0.9417], ["O", 0.1784, 0.4846, 0.914], ["O", 0.6202, 0.9745, 0.6714], ["O", 0.1659, 0.8414, 0.9679], ["O", 0.722, 0.5024, 0.9151], ["O", 0.1872, 0.2074, 0.6662], ["Ga", 0.4466, 0.0021, 0.9299], ["Ge", 0.5978, 0.0718, 0.6977], ["O", 0.8263, 0.1555, 0.6161], ["Ge", 0.3506, 0.8464, 0.8343], ["O", 0.5007, 0.3873, 0.6717], ["Ga", 0.1949, 0.8548, 0.8912], ["O", 0.4671, 0.0314, 0.8206], ["O", 0.1306, 0.8031, 0.709], ["O", 0.2, 0.3394, 0.9643], ["O", 0.3142, 0.2374, 0.719], ["O", 0.2603, 0.4115, 0.8236], ["O", 0.5002, 0.5009, 0.6171], ["O", 0.6644, 0.8318, 0.9649], ["O", 0.8334, 0.9211, 0.8607], ["O", 0.4274, 0.3506, 0.9159], ["Ga", 0.6593, 0.487, 0.8359], ["O", 0.6935, 0.3506, 0.9658], ["Ge", 0.028, 0.8322, 0.7346], ["Ge", 0.1613, 0.587, 0.9406], ["O", 0.5133, 0.5069, 0.9649], ["O", 0.1449, 0.1695, 0.919], ["O", 0.5115, 0.5729, 0.7306], ["O", 0.7242, 0.1645, 0.7239]]}, "structure_after_r2scan": {"lattice_angstrom": [[9.228, 5.328, 0.0], [-9.228, 5.328, 0.0], [0.0, 0.0, 47.085]], "sites_fractional": [["Si", 0.0066, 0.5, 0.5834], ["Si", 0.1648, 0.8318, 0.581], ["Si", 0.001, 0.0007, 0.5799], ["Si", 0.1651, 0.3301, 0.5803], ["Si", 0.3348, 0.6661, 0.5798], ["Si", 0.3319, 0.1655, 0.5809], ["Si", 0.497, 0.4967, 0.5823], ["Si", 0.665, 0.8318, 0.5814], ["Si", 0.4931, 0.9965, 0.5828], ["Si", 0.6696, 0.331, 0.5838], ["Si", 0.8311, 0.6713, 0.5841], ["Si", 0.829, 0.1606, 0.5827], ["C", 0.1664, 0.6651, 0.5686], ["C", 0.3307, 0.9985, 0.5682], ["C", 0.1672, 0.1666, 0.5669], ["C", 0.3322, 0.498, 0.5681], ["C", 0.4998, 0.8342, 0.5686], ["C", 0.5022, 0.3323, 0.5696], ["C", 0.6638, 0.6638, 0.5689], ["C", 0.8322, 0.9978, 0.5683], ["C", 0.6632, 0.1625, 0.5694], ["C", 0.8376, 0.5033, 0.5717], ["C", 0.9983, 0.8315, 0.5687], ["C", 0.9973, 0.3313, 0.5694], ["Si", 0.1658, 0.6657, 0.5283], ["Si", 0.3331, 1.0, 0.5284], ["Si", 0.1669, 0.1667, 0.5277], ["Si", 0.3334, 0.4995, 0.5282], ["Si", 0.5004, 0.8341, 0.5285], ["Si", 0.5008, 0.3331, 0.529], ["Si", 0.6663, 0.6658, 0.5288], ["Si", 0.8328, 0.9997, 0.5284], ["Si", 0.6654, 0.1653, 0.5291], ["Si", 0.8347, 0.5011, 0.5297], ["Si", 0.9993, 0.8326, 0.5286], ["Si", 0.999, 0.3331, 0.5288], ["C", 0.1667, 0.5, 0.5153], ["C", 0.3333, 0.8333, 0.5153], ["C", 0.1667, 1.0, 0.5153], ["C", 0.3333, 0.3333, 0.5153], ["C", 0.5, 0.6667, 0.5153], ["C", 0.5, 0.1667, 0.5153], ["C", 0.6667, 0.5, 0.5153], ["C", 0.8333, 0.8333, 0.5153], ["C", 0.6667, 1.0, 0.5153], ["C", 0.8333, 0.3333, 0.5153], ["C", 0.0, 0.6667, 0.5153], ["C", 0.0, 0.1667, 0.5153], ["Si", 0.1667, 0.5, 0.4751], ["Si", 0.3333, 0.8333, 0.4751], ["Si", 0.1667, 1.0, 0.4751], ["Si", 0.3333, 0.3333, 0.4751], ["Si", 0.5, 0.6667, 0.4751], ["Si", 0.5, 0.1667, 0.4751], ["Si", 0.6667, 0.5, 0.4751], ["Si", 0.8333, 0.8333, 0.4751], ["Si", 0.6667, 1.0, 0.4751], ["Si", 0.8333, 0.3333, 0.4751], ["Si", 0.0, 0.6667, 0.4751], ["Si", 0.0, 0.1667, 0.4751], ["C", 0.1667, 0.6667, 0.4617], ["C", 0.3333, 0.0, 0.4617], ["C", 0.1667, 0.1667, 0.4617], ["C", 0.3333, 0.5, 0.4617], ["C", 0.5, 0.8333, 0.4617], ["C", 0.5, 0.3333, 0.4617], ["C", 0.6667, 0.6667, 0.4617], ["C", 0.8333, 0.0, 0.4617], ["C", 0.6667, 0.1667, 0.4617], ["C", 0.8333, 0.5, 0.4617], ["C", 0.0, 0.8333, 0.4617], ["C", 0.0, 0.3333, 0.4617], ["Si", 0.1667, 0.6667, 0.4216], ["Si", 0.3333, 0.0, 0.4216], ["Si", 0.1667, 0.1667, 0.4216], ["Si", 0.3333, 0.5, 0.4216], ["Si", 0.5, 0.8333, 0.4216], ["Si", 0.5, 0.3333, 0.4216], ["Si", 0.6667, 0.6667, 0.4216], ["Si", 0.8333, 0.0, 0.4216], ["Si", 0.6667, 0.1667, 0.4216], ["Si", 0.8333, 0.5, 0.4216], ["Si", 0.0, 0.8333, 0.4216], ["Si", 0.0, 0.3333, 0.4216], ["C", 1.0, 0.5, 0.4083], ["C", 0.1667, 0.8333, 0.4083], ["C", 0.0, 0.0, 0.4083], ["C", 0.1667, 0.3333, 0.4083], ["C", 0.3333, 0.6667, 0.4083], ["C", 0.3333, 0.1667, 0.4083], ["C", 0.5, 0.5, 0.4083], ["C", 0.6667, 0.8333, 0.4083], ["C", 0.5, 1.0, 0.4083], ["C", 0.6667, 0.3333, 0.4083], ["C", 0.8333, 0.6667, 0.4083], ["C", 0.8333, 0.1667, 0.4083], ["Si", 1.0, 0.5, 0.3681], ["Si", 0.1667, 0.8333, 0.3681], ["Si", 0.0, 0.0, 0.3681], ["Si", 0.1667, 0.3333, 0.3681], ["Si", 0.3333, 0.6667, 0.3681], ["Si", 0.3333, 0.1667, 0.3681], ["Si", 0.5, 0.5, 0.3681], ["Si", 0.6667, 0.8333, 0.3681], ["Si", 0.5, 1.0, 0.3681], ["Si", 0.6667, 0.3333, 0.3681], ["Si", 0.8333, 0.6667, 0.3681], ["Si", 0.8333, 0.1667, 0.3681], ["C", 0.1667, 0.6667, 0.3547], ["C", 0.3333, 0.0, 0.3547], ["C", 0.1667, 0.1667, 0.3547], ["C", 0.3333, 0.5, 0.3547], ["C", 0.5, 0.8333, 0.3547], ["C", 0.5, 0.3333, 0.3547], ["C", 0.6667, 0.6667, 0.3547], ["C", 0.8333, 0.0, 0.3547], ["C", 0.6667, 0.1667, 0.3547], ["C", 0.8333, 0.5, 0.3547], ["C", 0.0, 0.8333, 0.3547], ["C", 0.0, 0.3333, 0.3547], ["H", 0.1667, 0.6667, 0.332], ["H", 0.3333, 0.0, 0.332], ["H", 0.1667, 0.1667, 0.332], ["H", 0.3333, 0.5, 0.332], ["H", 0.5, 0.8333, 0.332], ["H", 0.5, 0.3333, 0.332], ["H", 0.6667, 0.6667, 0.332], ["H", 0.8333, 0.0, 0.332], ["H", 0.6667, 0.1667, 0.332], ["H", 0.8333, 0.5, 0.332], ["H", 0.0, 0.8333, 0.332], ["H", 0.0, 0.3333, 0.332], ["Si", 0.0034, 0.5018, 0.0006], ["Si", 0.1668, 0.8359, 0.0016], ["Si", 0.9986, 0.0007, 0.0007], ["Si", 0.1733, 0.3332, 0.9993], ["Si", 0.3288, 0.6655, 0.9987], ["Si", 0.3342, 0.1667, 0.0004], ["Si", 0.5028, 0.5018, 0.9998], ["Si", 0.6644, 0.8338, 0.9994], ["Si", 0.499, 0.0018, 0.9998], ["Si", 0.6699, 0.3344, 0.0007], ["Si", 0.8344, 0.6678, 0.0007], ["Si", 0.8308, 0.1691, 0.9997], ["C", 0.1671, 0.6678, 0.0139], ["C", 0.3341, 0.0016, 0.0138], ["C", 0.167, 0.166, 0.0135], ["C", 0.3355, 0.5022, 0.0127], ["C", 0.4973, 0.8322, 0.0122], ["C", 0.502, 0.3345, 0.0131], ["C", 0.6682, 0.6687, 0.0131], ["C", 0.8314, 0.0017, 0.0126], ["C", 0.6664, 0.1674, 0.0139], ["C", 0.836, 0.5019, 0.0135], ["C", 0.9985, 0.8343, 0.014], ["C", 0.0033, 0.3333, 0.0122], ["Si", 0.167, 0.6667, 0.0536], ["Si", 0.3337, 0.0005, 0.0536], ["Si", 0.1667, 0.1665, 0.0534], ["Si", 0.3337, 0.5006, 0.053], ["Si", 0.499, 0.8326, 0.0528], ["Si", 0.5003, 0.3333, 0.0533], ["Si", 0.6669, 0.667, 0.0533], ["Si", 0.8326, 0.0004, 0.0531], ["Si", 0.6664, 0.1666, 0.0535], ["Si", 0.834, 0.5005, 0.0535], ["Si", 0.9994, 0.8333, 0.0537], ["Si", 0.0008, 0.333, 0.053], ["C", 0.1667, 0.5, 0.0667], ["C", 0.3333, 0.8333, 0.0667], ["C", 0.1667, 1.0, 0.0667], ["C", 0.3333, 0.3333, 0.0667], ["C", 0.5, 0.6667, 0.0667], ["C", 0.5, 0.1667, 0.0667], ["C", 0.6667, 0.5, 0.0667], ["C", 0.8333, 0.8333, 0.0667], ["C", 0.6667, 1.0, 0.0667], ["C", 0.8333, 0.3333, 0.0667], ["C", 0.0, 0.6667, 0.0667], ["C", 0.0, 0.1667, 0.0667], ["Si", 0.1667, 0.5, 0.1069], ["Si", 0.3333, 0.8333, 0.1069], ["Si", 0.1667, 1.0, 0.1069], ["Si", 0.3333, 0.3333, 0.1069], ["Si", 0.5, 0.6667, 0.1069], ["Si", 0.5, 0.1667, 0.1069], ["Si", 0.6667, 0.5, 0.1069], ["Si", 0.8333, 0.8333, 0.1069], ["Si", 0.6667, 1.0, 0.1069], ["Si", 0.8333, 0.3333, 0.1069], ["Si", 0.0, 0.6667, 0.1069], ["Si", 0.0, 0.1667, 0.1069], ["C", 0.1667, 0.6667, 0.1203], ["C", 0.3333, 0.0, 0.1203], ["C", 0.1667, 0.1667, 0.1203], ["C", 0.3333, 0.5, 0.1203], ["C", 0.5, 0.8333, 0.1203], ["C", 0.5, 0.3333, 0.1203], ["C", 0.6667, 0.6667, 0.1203], ["C", 0.8333, 0.0, 0.1203], ["C", 0.6667, 0.1667, 0.1203], ["C", 0.8333, 0.5, 0.1203], ["C", 0.0, 0.8333, 0.1203], ["C", 0.0, 0.3333, 0.1203], ["Si", 0.1667, 0.6667, 0.1604], ["Si", 0.3333, 0.0, 0.1604], ["Si", 0.1667, 0.1667, 0.1604], ["Si", 0.3333, 0.5, 0.1604], ["Si", 0.5, 0.8333, 0.1604], ["Si", 0.5, 0.3333, 0.1604], ["Si", 0.6667, 0.6667, 0.1604], ["Si", 0.8333, 0.0, 0.1604], ["Si", 0.6667, 0.1667, 0.1604], ["Si", 0.8333, 0.5, 0.1604], ["Si", 0.0, 0.8333, 0.1604], ["Si", 0.0, 0.3333, 0.1604], ["C", 1.0, 0.5, 0.1737], ["C", 0.1667, 0.8333, 0.1737], ["C", 0.0, 0.0, 0.1737], ["C", 0.1667, 0.3333, 0.1737], ["C", 0.3333, 0.6667, 0.1737], ["C", 0.3333, 0.1667, 0.1737], ["C", 0.5, 0.5, 0.1737], ["C", 0.6667, 0.8333, 0.1737], ["C", 0.5, 1.0, 0.1737], ["C", 0.6667, 0.3333, 0.1737], ["C", 0.8333, 0.6667, 0.1737], ["C", 0.8333, 0.1667, 0.1737], ["Si", 1.0, 0.5, 0.2139], ["Si", 0.1667, 0.8333, 0.2139], ["Si", 0.0, 0.0, 0.2139], ["Si", 0.1667, 0.3333, 0.2139], ["Si", 0.3333, 0.6667, 0.2139], ["Si", 0.3333, 0.1667, 0.2139], ["Si", 0.5, 0.5, 0.2139], ["Si", 0.6667, 0.8333, 0.2139], ["Si", 0.5, 1.0, 0.2139], ["Si", 0.6667, 0.3333, 0.2139], ["Si", 0.8333, 0.6667, 0.2139], ["Si", 0.8333, 0.1667, 0.2139], ["C", 0.1667, 0.6667, 0.2273], ["C", 0.3333, 0.0, 0.2273], ["C", 0.1667, 0.1667, 0.2273], ["C", 0.3333, 0.5, 0.2273], ["C", 0.5, 0.8333, 0.2273], ["C", 0.5, 0.3333, 0.2273], ["C", 0.6667, 0.6667, 0.2273], ["C", 0.8333, 0.0, 0.2273], ["C", 0.6667, 0.1667, 0.2273], ["C", 0.8333, 0.5, 0.2273], ["C", 0.0, 0.8333, 0.2273], ["C", 0.0, 0.3333, 0.2273], ["H", 0.1667, 0.6667, 0.25], ["H", 0.3333, 0.0, 0.25], ["H", 0.1667, 0.1667, 0.25], ["H", 0.3333, 0.5, 0.25], ["H", 0.5, 0.8333, 0.25], ["H", 0.5, 0.3333, 0.25], ["H", 0.6667, 0.6667, 0.25], ["H", 0.8333, 0.0, 0.25], ["H", 0.6667, 0.1667, 0.25], ["H", 0.8333, 0.5, 0.25], ["H", 0.0, 0.8333, 0.25], ["H", 0.0, 0.3333, 0.25], ["O", 0.8388, 0.3183, 0.7581], ["O", 0.5886, 0.8018, 0.7514], ["O", 0.252, 0.7298, 0.6625], ["Ga", 0.4204, 0.1363, 0.7974], ["O", 0.0175, 0.4825, 0.8635], ["Ge", 0.2596, 0.7608, 0.7031], ["O", 0.3796, 0.6797, 0.8333], ["O", 0.6851, 0.3286, 0.6177], ["O", 0.9993, 0.1959, 0.7219], ["O", 0.9789, 0.1006, 0.8194], ["Ga", 0.831, 0.3501, 0.6415], ["O", 0.3224, 0.8423, 0.8697], ["O", 0.9948, 0.9923, 0.9662], ["O", 0.5705, 0.3, 0.8673], ["O", 0.273, 0.986, 0.6664], ["Ga", 0.7854, 0.0629, 0.6531], ["O", 0.4037, 0.9265, 0.7127], ["O", 0.1658, 0.3193, 0.6152], ["O", 0.3083, 0.656, 0.9634], ["O", 0.8183, 0.0165, 0.9202], ["O", 0.2945, 0.6375, 0.7205], ["O", 0.8349, 0.5494, 0.8224], ["O", 0.8276, 0.6948, 0.6188], ["Ga", 0.8318, 0.7598, 0.8838], ["O", 0.8214, 0.1753, 0.9646], ["O", 0.6709, 0.7174, 0.9144], ["O", 0.8763, 0.3507, 0.9153], ["Ge", 0.5685, 0.327, 0.9039], ["Ge", 0.2121, 0.5704, 0.6404], ["Ge", 0.0129, 0.3721, 0.8905], ["Ge", 0.8504, 0.172, 0.7417], ["Ge", 0.7566, 0.7822, 0.6404], ["O", 0.3132, 0.1584, 0.6157], ["Ge", 0.1253, 0.1477, 0.7371], ["O", 0.3315, 0.5772, 0.7769], ["Ga", 0.8806, 0.0918, 0.8521], ["O", 0.7924, 0.7723, 0.7935], ["O", 0.5065, 0.8715, 0.9165], ["Ge", 0.6394, 0.3662, 0.6831], ["Ge", 0.7572, 0.2646, 0.9424], ["O", 0.0081, 0.2184, 0.8785], ["O", 0.1606, 0.2421, 0.769], ["O", 0.0485, 0.9618, 0.743], ["O", 0.5077, 0.1694, 0.7624], ["O", 0.1475, 0.7302, 0.82], ["Ge", 0.1497, 0.1994, 0.8055], ["Ge", 0.3094, 0.9068, 0.6391], ["Ga", 0.0004, 0.6197, 0.8449], ["Ga", 0.6605, 0.5654, 0.735], ["O", 0.8192, 0.7163, 0.7211], ["Ge", 0.9772, 0.0217, 0.9303], ["O", 0.5864, 0.2827, 0.816], ["O", 0.0128, 0.013, 0.6145], ["O", 0.4668, 0.9834, 0.6179], ["Ga", 0.3175, 0.1611, 0.6834], ["O", 0.6917, 0.6198, 0.8596], ["O", 0.7381, 0.1377, 0.8553], ["Ga", 0.6871, 0.7536, 0.8329], ["O", 0.0046, 0.6971, 0.764], ["O", 0.5293, 0.1765, 0.6831], ["O", 0.9603, 0.8555, 0.9172], ["Ga", 0.8582, 0.6405, 0.7884], ["O", 0.2986, 0.4997, 0.6613], ["O", 0.8359, 0.6684, 0.9647], ["Ga", 0.6609, 0.5825, 0.941], ["O", 0.5381, 0.551, 0.8165], ["O", 0.5061, 0.0137, 0.966], ["O", 0.6964, 0.4865, 0.7687], ["Ga", 0.0131, 0.7606, 0.9441], ["Ge", 0.6503, 0.8603, 0.9287], ["Ge", 0.1604, 0.1624, 0.6304], ["O", 0.3374, 0.6697, 0.6146], ["O", 0.2518, 0.1131, 0.809], ["Ge", 0.3675, 0.541, 0.8115], ["O", 0.6614, 0.8312, 0.6159], ["Ge", 0.423, 0.6393, 0.745], ["O", 0.28, 0.9805, 0.9151], ["O", 0.843, 0.2396, 0.669], ["O", 0.797, 0.4718, 0.6659], ["Ge", 0.4641, 0.507, 0.6528], ["O", 0.0012, 0.7521, 0.8716], ["O", 0.5914, 0.1843, 0.9201], ["O", 0.3346, 0.1696, 0.9655], ["O", 0.6233, 0.6571, 0.6639], ["O", 0.8324, 0.0487, 0.7677], ["O", 0.8538, 0.9379, 0.66], ["O", 0.0071, 0.5025, 0.9655], ["O", 0.0328, 0.4955, 0.622], ["Ge", 0.7125, 0.8767, 0.7801], ["O", 0.163, 0.8229, 0.6158], ["Ge", 0.6738, 0.3178, 0.7549], ["O", 0.6375, 0.8728, 0.8128], ["Ga", 0.5958, 0.156, 0.8428], ["O", 0.6597, 0.3961, 0.7202], ["O", 0.0977, 0.6794, 0.921], ["Ge", 0.2843, 0.2649, 0.9422], ["O", 0.1661, 0.4655, 0.9145], ["O", 0.5962, 0.9554, 0.6676], ["O", 0.1642, 0.8389, 0.9676], ["O", 0.7145, 0.4909, 0.915], ["O", 0.1752, 0.1836, 0.6657], ["Ga", 0.4363, 0.9869, 0.9301], ["Ge", 0.5678, 0.0397, 0.6956], ["O", 0.8258, 0.1594, 0.617], ["Ge", 0.3216, 0.8094, 0.8339], ["O", 0.4759, 0.3688, 0.6721], ["Ga", 0.1777, 0.8304, 0.8911], ["O", 0.4397, 0.9965, 0.8211], ["O", 0.0948, 0.7509, 0.7075], ["O", 0.1957, 0.3342, 0.9645], ["O", 0.2849, 0.1937, 0.7193], ["O", 0.2344, 0.3711, 0.8224], ["O", 0.4861, 0.4875, 0.6168], ["O", 0.6608, 0.8227, 0.9649], ["O", 0.8109, 0.8932, 0.8609], ["O", 0.4212, 0.3438, 0.9162], ["Ga", 0.6329, 0.4548, 0.8365], ["O", 0.6893, 0.3456, 0.9659], ["Ge", 0.9952, 0.7846, 0.7338], ["Ge", 0.1543, 0.5722, 0.9409], ["O", 0.5088, 0.5008, 0.9651], ["O", 0.1407, 0.1601, 0.9192], ["O", 0.4796, 0.5279, 0.7297], ["O", 0.6904, 0.1198, 0.7228]]}, "definitions": "The barrier for holes is the channel's valence edge less the insulator's, and that for electrons is the insulator's conduction edge less the channel's. By our own rule, the glass's valence edge passes over one filled level for every 20 anions, which in oxides usually puts it 0.2 to 0.7 eV under the highest, and with nitrogen can put it further. Its conduction edge passes over up to as many empty levels that are spread over fewer than ten atoms.", "run_times": ["r²SCAN and HSE06 on the channel's crystal (8 atoms): 8 s on 16 vCPUs (Intel Xeon).", "melt, quench and vibrations of the glass with PET-MAD, 6 runs (112 atoms): 1,883 to 3,172 s each on 4 vCPUs (AMD EPYC).", "r²SCAN relaxation of the glass in the DFT code, 6 runs (112 atoms): 170 to 503 s each on 16 vCPUs (AMD EPYC, Intel Xeon).", "levels of the glass in the DFT code, once with HSE06 and twice with dielectric-dependent PBE0, 6 runs (112 atoms): 434 to 572 s each on 16 vCPUs (AMD EPYC).", "melt and quench of the insulator on the channel with PET-MAD, 10 runs (292 atoms): 1,064 to 2,584 s each on 16 vCPUs (AMD EPYC).", "r²SCAN relaxation of the stack in the DFT code, 10 runs (388 atoms): 235 to 606 s each on 16 vCPUs (AMD EPYC, Intel Xeon)."]}